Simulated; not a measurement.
{"formula": "K2InTiI6", "space_group": "P1", "property": "magnetic ground state among collinear orders", "method": {"name": "r²SCAN+U+rVV10 (U = 1.4 eV on Ti)", "program": "dft", "known_error": "On oxides and halides with a U in our tests, it told rightly whether a magnet has a net moment or is an antiferromagnet in 158 of 184, missed measured ordered moments by 0.3 μB on average, and gave an order to 10 of 11 that really have none. Its competing phases and elements may have used any of our builds. Put on one zero, their energies agreed within 0.13 meV per atom in nine of ten, but about one magnetic run in fifty ended in another state."}, "notes": ["The moments are spins alone, and a site's is that within a sphere whose radius is about 0.4 of its atom's shortest bond.", "The values with spin–orbit coupling rest on a further run, with no atom moved and the spins started along c. All the others leave it out.", "In our tests on five chlorides and bromides, the gap in r²SCAN with a U was up to 1.5 eV too narrow.", "A U can give moments to a compound with one d electron that really has none, as it does the metal SrVO₃, and VO₂, whose ions really pair.", "With a U, an order of the d orbitals can distort a crystal far more than it really does."], "caution": "Some of these results are doubtful; see the notes after them.", "structure": {"cell": {"a": 8.339, "b": 8.366, "c": 8.367, "alpha": 60.39, "beta": 60.76, "gamma": 60.6}, "sites": [["K", "1a", 0, 0, 0], ["K", "1a", 0.4843, 0.4841, 0.4825], ["In", "1a", 0.2084, 0.2111, 0.2091], ["Ti", "1a", 0.7022, 0.7049, 0.7035], ["I", "1a", 0.0283, 0.4855, 0.8356], ["I", "1a", 0.3697, 0.9115, 0.5801], ["I", "1a", 0.4791, 0.8377, 0.0293], ["I", "1a", 0.5779, 0.372, 0.9152], ["I", "1a", 0.835, 0.0294, 0.4813], ["I", "1a", 0.915, 0.5783, 0.3715]], "relaxed_in": "r²SCAN+U+rVV10 (U = 1.4 eV on Ti)", "starting_structure": "a calculated one from the Alexandria database"}, "values": {"magnetic_order": "antiferromagnetic", "kind_of_order_is_decided_in_this_method": true, "net_moment_μB_per_formula_unit": 0.0, "site_moments_μB": {"Ti": [0.99, -0.99]}, "with_spin_orbit": {"sizes_of_spin_moments_μB": {"Ti": 0.99}}, "without_it_on_the_same_k_points": {"sizes_of_spin_moments_μB": {"Ti": 0.99}}, "list_of_orders": [{"order": "the ground state's order (spins opposed in none of the Ti–Ti pairs at 8.34 Å and half at 8.37 Å)", "energy_meV_per_magnetic_atom": -1.4}, {"order": "spins opposed in all of the Ti–Ti pairs at 8.34 Å and none at 8.37 Å", "energy_meV_per_magnetic_atom": -0.8}, {"order": "spins opposed in all of the Ti–Ti pairs at 8.34 Å and all at 8.37 Å", "energy_meV_per_magnetic_atom": -0.8}, {"order": "spins opposed in all of the Ti–Ti pairs at 8.34 Å and half at 8.37 Å", "energy_meV_per_magnetic_atom": -0.4}, {"order": "parallel spins", "energy_meV_per_magnetic_atom": 0}]}, "ground_state": {"method": "r²SCAN+U+rVV10", "program": "dft", "energy_above_hull_meV_per_atom": 70}, "notes_on_the_results": {"notes": ["By their coarse meshes of k-points, the list's energies can be several meV off.", "The crystal's structure is within 0.1 Å of space group R3.", "The crystal's relaxation began in space group R3 with 10 atoms in the primitive cell, and didn't keep that symmetry.", "Spins are parallel out to 8.34 Å, and opposed in half of the Ti–Ti pairs at 8.37 Å and in all at 8.42 Å. The spins form alternating (010) layers, 6.9 Å apart. With its spins parallel, the net moment is 1.00 μB per formula unit, which counts the spin outside the spheres too. The spins lie 8.3 Å or more apart and hardly couple, so they would be paramagnetic at all but the lowest temperatures.", "This is the lowest state found from nine collinear starts. The list's distances and energies, per Ti, are from rougher runs with fewer k-points, on the structure relaxed from parallel spins. With the full k-points, and relaxed only where that promised a gain, this state lies 1.2 meV per Ti below parallel spins. Relaxing this order promised next to no gain, so its structure is the one to which the parallel start relaxed. The list leaves out further states, from −0.3 up.", "The electrons with a U may settle in several states, and this is the lowest that a search found in this cell. The orbitals with a U have less symmetry than the starting structure, and the atoms were free to follow."]}}